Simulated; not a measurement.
{"formula": "Li3PrPm2Te6", "space_group": "C2/m", "property": "electric field gradients and quadrupole couplings", "method": {"name": "r²SCAN+rVV10", "program": "our DFT code", "known_error": "In our tests on 74 crystals, 83 quadrupole couplings of various elements lay typically 10% from the measured ones, and within 25% four times in five, though small ones can be far off."}, "notes": ["The gradients are for atoms at rest. Vzz is the tensor's principal value of largest size. A coupling is the size of eQVzz/h, for the isotope's tabulated quadrupole moment Q (Stone, IAEA, INDC(NDS)-0833, 2021). A site's number counts its element's sites in the structure's order.", "Spin–orbit coupling is left out, which can move the gradients at and beside Te. In our tests it moved some heavy elements' by next to nothing, and Bi's in Bi₂Se₃ by over half.", "Any hyperfine field from the 4f moments of Pr and Pm is left out.", "The remaining notes are on the crystal's structure and ground state.", "Pr and Pm are calculated as trivalent, with their 4f electrons held in the core, so those moments and levels are left out. Their PAW files are pslibrary's, regenerated with an added f projector that was set by agreement with VASP.", "Without spin–orbit coupling, a narrow gap in r²SCAN+rVV10 of a compound of Sb, Te, Hg or Tl can be too wide as well as too narrow.", "With spin–orbit coupling a gap in r²SCAN+rVV10 is usually too narrow, so it needn't be nearer the real one than the gap without.", "The ground state's values with spin–orbit coupling are our DFT code's without it, plus the changes that VASP finds in r²SCAN, since our DFT code can't add it with our PAW files that hold 4f electrons in the core."], "caution": "Some of these results are doubtful; see the notes after them.", "values": {"sites": {"Li1": {"Vzz_1e21_V_per_m2": 0.012, "asymmetry": 0.94, "Vzz_axis": "at 75° to its shortest bond (to Te)", "isotope": "7Li", "quadrupole_coupling_size_MHz": 0.012, "highest_NQR_line_MHz": 0.007}, "Li2": {"Vzz_1e21_V_per_m2": 0.01, "asymmetry": 0.23, "Vzz_axis": "at 62° to its shortest bond (to Te)", "isotope": "7Li", "quadrupole_coupling_size_MHz": 0.01, "highest_NQR_line_MHz": 0.005}, "Pr": {"Vzz_1e21_V_per_m2": null}, "Pm": {"Vzz_1e21_V_per_m2": null}, "Te1": {"Vzz_1e21_V_per_m2": -0.48, "asymmetry": 0.42}, "Te2": {"Vzz_1e21_V_per_m2": -0.47, "asymmetry": 0.71}}}, "structure": {"cell": {"a": 7.675, "b": 13.297, "c": 7.505, "beta": 109.87}, "sites": [["Li", "2a", 0, 0, 0], ["Li", "4g", 0, 0.3337, 0], ["Pr", "2d", 0, 0.5, 0.5], ["Pm", "4h", 0, 0.1667, 0.5], ["Te", "4i", 0.2503, 0, 0.7621], ["Te", "8j", 0.2447, 0.1684, 0.2386]], "relaxed_in": "r²SCAN+rVV10", "starting_structure": "a calculated one from the Alexandria database"}, "ground_state": {"method": "r²SCAN+rVV10", "program": "our DFT code", "energy_above_hull_meV_per_atom": 1, "magnetic_order_without_4f_moments": "none"}, "notes_on_the_results": {"notes": ["In 10²¹ V/m², Vzz comes out as +0.15 (asymmetry 0.23) at Pr and −0.65 (asymmetry 0.17) at Pm. That isn't given as a value, since the 4f electrons are frozen as a round shell, which leaves out their own gradient.", "Where the asymmetry is near 1, Vzz's sign and axis say little.", "The remaining notes are on the crystal's structure and ground state.", "The ground state's band edges weren't searched for again with spin–orbit coupling, so its gap with that may be too wide."]}, "run_times": {"this_property": ["Our DFT code, r²SCAN+rVV10 single point with electric field gradients (12 atoms, 5×5×5 k-mesh): 12 s on 16 vCPUs (Intel Xeon)."]}}